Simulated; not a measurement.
{"formula": "MgTe2O5", "space_group": "Pbcn", "property": "relaxed structure and ground state", "method": {"name": "r²SCAN+rVV10", "program": "dft", "spin_orbit_shift_from": {"band gap": "r²SCAN+rVV10+SOC", "formation energy": "r²SCAN+rVV10+SOC"}, "in_general": "The crystal is relaxed with density functional theory in a plane-wave PAW code, using r²SCAN+rVV10, with spin. That is r²SCAN, a meta-GGA functional, with the nonlocal rVV10 term for dispersion forces. DFT starts from a learned potential's guess (PET-MAD or PET-OMat) where that lies near the starting structure, and from the starting structure too where the guess goes far. A few collinear magnetic orders are tried wherever a moment survives, and the relaxation keeps the starting symmetry unless such an order lowers it. All this is at 0 K, for perfectly ordered crystals, without zero-point energy, spin–orbit coupling or a Hubbard U."}, "values": {"volume_Å3_per_atom": 14.33, "density_g_per_cm3": 5.21, "formation_energy_eV_per_atom": -1.655, "cohesive_energy_eV_per_atom": 4.29, "band_gap_eV": 2.69, "least_direct_gap_eV": 2.69, "formation_energy_with_spin_orbit_eV_per_atom": -1.641, "band_gap_with_spin_orbit_eV": 2.64, "magnetic_order": "none"}, "structure": {"cell": {"a": 7.247, "b": 10.627, "c": 5.955}, "sites": [["Mg", "4c", 0, 0.0566, 0.25], ["Te", "8d", 0.1334, 0.3451, 0.0066], ["O", "4c", 0, 0.4384, 0.25], ["O", "8d", 0.1486, 0.0662, 0.5502], ["O", "8d", 0.1903, 0.2043, 0.1826]], "relaxed_in": "r²SCAN+rVV10", "starting_structure": "a measured one from the Crystallography Open Database", "before_relaxation": {"space_group": "Pbcn", "cell": {"a": 7.239, "b": 10.658, "c": 5.988}, "sites": [["Mg", "4c", 0, 0.0567, 0.25], ["Te", "8d", 0.1334, 0.3454, 0.01], ["O", "4c", 0, 0.4375, 0.25], ["O", "8d", 0.1494, 0.0658, 0.5487], ["O", "8d", 0.1906, 0.2054, 0.1816]]}}, "measured": ["Measured at 295 K: a = 7.239 Å, b = 10.658 Å and c = 5.988 Å (Weil, Acta Crystallographica E, 2005; COD 2207243). The relaxed volume is 0.7% smaller. In the measured cell, the relaxed fractional coordinates put every atom within 0.03 Å of its measured place."], "notes_on_the_results": {"notes": ["Relaxed MgTe₂O₅: space group Pbcn, 32 atoms in the primitive cell, 14.33 Å³ per atom, 5.21 g/cm³", "Neighbours: Mg has 6 O (2 at 2.07, 2 at 2.09 and 2 at 2.13 Å) [MgO₆ octahedron, angles 78 to 105°]. Te has 4 O (3 at 1.86 to 2.00 and 1 at 2.37 Å). O1 has 2 Te at 2.00 Å (121° apart). O2 has 1 Te at 1.86 Å and 2 Mg at 2.07 and 2.09 Å. O3 has 2 Te at 1.87 and 2.37 Å and 1 Mg at 2.13 Å. The shortest Mg–Mg distance is 3.21 Å.", "Formation energy: −1.655 eV per atom, from hcp Mg (space group P6_3/mmc), trigonal Te (space group P3_121) and O₂ molecules.", "Magnetism: no moments survive from a start with parallel spins.", "Band gap (r²SCAN+rVV10): 2.69 eV, direct, at Γ.", "Band gap in r²SCAN+rVV10, with spin–orbit coupling: 2.64 eV, against 2.69 eV without it. With it the gap is direct, or nearly so.", "In r²SCAN+rVV10 the coupling raises the formation energy by 0.014 eV per atom, to −1.641."]}, "run_times": {"this_calculation": ["The learned potential PET-MAD, first guess at the structure, which DFT may not use (32 atoms): 9 s on 4 vCPUs (AMD EPYC).", "r²SCAN+rVV10 single point, 2 runs (32 atoms): 6 s (90 k-points) and 11 s (24 k-points, spin-polarised) on 16 vCPUs (AMD EPYC).", "r²SCAN+rVV10 single point (32 atoms, 18 k-points): 11 s on 4 vCPUs (AMD EPYC).", "r²SCAN+rVV10 relaxation (32 atoms, 24 k-points, 8 steps): 12 s on 16 vCPUs (AMD EPYC).", "r²SCAN+rVV10 single point with band energies, 2 runs (32 atoms, 24 k-points): 9 s (bands at 4 k-points) and 12 s (bands at 57 k-points) on 16 vCPUs (AMD EPYC).", "r²SCAN+rVV10+SOC single point with band energies (32 atoms, 18 k-points, bands at 11 k-points): 17 s on 16 vCPUs (AMD EPYC).", "Together these used 19 vCPU-minutes."]}}